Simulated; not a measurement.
{"formula": "Na4AlV3O8", "space_group": "C2/m", "property": "magnetic ground state among collinear orders", "method": {"name": "r²SCAN+U (U = 1 eV on V)", "program": "dft", "known_error": "On oxides and halides with a U in our tests, it told rightly whether a magnet has a net moment or is an antiferromagnet in 158 of 184, missed measured ordered moments by 0.3 μB on average, and gave an order to 10 of 11 that really have none. Its competing phases and elements may have used any of our builds. Put on one zero, their energies agreed within 0.13 meV per atom in nine of ten, but about one magnetic run in fifty ended in another state."}, "notes": ["The moments are spins alone, and a site's is that within a sphere whose radius is about 0.4 of its atom's shortest bond.", "A label such as V2 counts that element's sites, in the structure's order.", "In our tests on oxides, the gap in r²SCAN with a U missed measured ones by 0.5 eV on average, and was about as often too wide as too narrow.", "With a U, an order of the d orbitals can distort a crystal far more than it really does."], "caution": "Some of these results are doubtful; see the notes after them.", "structure": {"cell": {"a": 10.405, "b": 5.917, "c": 6.331, "beta": 122.89}, "sites": [["Na", "2a", 0, 0, 0], ["Na", "2b", 0, 0.5, 0], ["Na", "4e", 0.25, 0.25, 0], ["Al", "2c", 0, 0, 0.5], ["V", "2d", 0, 0.5, 0.5], ["V", "4f", 0.25, 0.25, 0.5], ["O", "4i", 0.2254, 0, 0.6939], ["O", "4i", 0.264, 0, 0.2976], ["O", "8j", 0.0121, 0.2408, 0.3016]], "relaxed_in": "r²SCAN+U (U = 1 eV on V)", "starting_structure": "a calculated one from the Alexandria database"}, "values": {"magnetic_order": "ferrimagnetic", "kind_of_order_is_decided_in_this_method": false, "net_moment_μB_per_formula_unit": 2.0, "magnetisation_T": 0.14, "site_moments_μB": {"V2": 1.52, "V1": -1.51}, "list_of_orders": [{"order": "spins opposed in 1/3 of the V–V pairs at 2.98 Å, 2/3 at 5.17 Å and 1/3 at 5.58 Å", "energy_meV_per_magnetic_atom": -2.2}, {"order": "spins opposed in 2/3 of the V–V pairs at 2.98 Å, 2/3 at 5.17 Å and 1/3 at 5.58 Å", "energy_meV_per_magnetic_atom": -1.5}, {"order": "the ground state's order (spins opposed in 2/3 of the V–V pairs at 2.98 Å, 2/3 at 5.17 Å and 2/3 at 5.58 Å)", "energy_meV_per_magnetic_atom": -1.5}, {"order": "spins opposed in 2/3 of the V–V pairs at 2.98 Å, 1/3 at 5.17 Å and 2/3 at 5.58 Å", "energy_meV_per_magnetic_atom": -0.3}, {"order": "parallel spins", "energy_meV_per_magnetic_atom": 0}]}, "ground_state": {"method": "r²SCAN+U", "program": "dft", "energy_above_hull_meV_per_atom": 20}, "notes_on_the_results": {"notes": ["By their coarse meshes of k-points, the list's energies can be several meV off.", "The crystal's relaxation began in space group R-3m with 16 atoms in the primitive cell, and didn't keep that symmetry.", "The magnetic order is undecided, since the lowest states are too close to rank with confidence. One of them has opposed spins and no net moment, and the values are for another. Spins are parallel out to 2.96 Å, and opposed in all of the V1–V2 pairs at 2.99 Å.", "No state is clearly lower than this one, of those found from eight collinear starts. The list's distances and energies, per V, are from rougher runs with fewer k-points, on the structure relaxed from parallel spins. With the two compared states relaxed and with the full k-points, this state lies 10.0 meV per V below parallel spins. The order that is lowest in the list has no final run to set against this one, so the pattern of the opposed spins is in doubt. The gap depends on the order: in r²SCAN+U and on the same k-points, another state, with opposed spins and no net moment, has a gap that is 0.08 eV wider. The list leaves out further states, from −0.3 up.", "The electrons with a U may settle in several states, and this is the lowest that a search found in this cell. The orbitals with a U have less symmetry than the starting structure, and the atoms were free to follow. A run that starts from free atoms' orbitals, with high parallel spins, ends instead in another insulating state. That lies 4 meV per atom above the lowest state that a search of the orbitals finds, with both on a starting guess that a learned potential had relaxed and DFT hadn't."]}}